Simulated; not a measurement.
{"formula": "BiScO3", "space_group": "C2/c", "property": "point defect", "of": {"defect": "F on O's site", "site": ["O", "8f", 0.1474, 0.0317, 0.8344]}, "method": {"name": "r²SCAN supercell at one k-point, searched from several starting structures in PBEsol, corrected for its size, and set against HSE06's band edges", "program": "VASP 6.6.1, with our DFT code for the band edges and the permittivity, and pydefect 0.10.1 for the correction", "known_error": "Twenty donors' levels were 0.15 eV from measured ones on average, but the seven deeper than 0.1 eV were 0.4 off and the worst 1.4; formation energies were 0.5 eV off for Schottky and Frenkel pairs, nearly all in halides, and a like calculation of neutral oxygen vacancies was 0.8 eV off."}, "notes": ["The remaining notes are on the crystal's structure and ground state.", "With spin–orbit coupling a gap in r²SCAN is usually too narrow, so it needn't be nearer the real one than the gap without."], "caution": "Some of these results are doubtful; see the notes after them.", "values": {"host_band_gap_eV": 3.89, "stable_charges": [1, 0, -1], "transition_levels": [{"charges": "+1/0", "above_valence_band_eV": 3.49, "below_conduction_band_eV": 0.4, "kind": "electron localised at the defect"}, {"charges": "0/-1", "above_valence_band_eV": null, "below_conduction_band_eV": null}], "formation_energy_with_fermi_level_at_valence_band_top_eV": {"+1": -2.22, "0": 1.27, "-1": 4.84}, "formation_energy_with_fermi_level_in_mid_gap_eV": -0.27, "growth_for_these_energies": {"favours_the_defect": "most", "chemical_potentials_from_elements_at_0_K_eV": {"F": -3.69, "O": -2.14}, "in_equilibrium_with": ["the phases into which the crystal would decompose, in its place", "elemental Bi", "solid Sc₂O₃ from the Materials Project", "solid BiOF from the Materials Project"]}, "unpaired_electrons": {"+1": 0, "0": 1, "-1": 0}, "capture_of_a_carrier": {"charge_before": 0, "captures": "hole", "zero_phonon_line_eV": 3.49, "relaxation_energy_eV": 1.72, "mean_phonon_energy_meV": 29, "huang_rhys_factor": 60.3, "classical_barrier_to_nonradiative_capture_eV": 0.45, "emission_peak_if_radiative_eV": 1.77, "emission_width_at_300_K_eV": 0.74}}, "structure": {"cell": {"a": 9.889, "b": 5.834, "c": 10.063, "beta": 108.47}, "sites": [["Bi", "8f", 0.1354, 0.1826, 0.6337], ["Sc", "4c", 0.25, 0.25, 0], ["Sc", "4e", 0, 0.2479, 0.25], ["O", "8f", 0.0809, 0.182, 0.082], ["O", "8f", 0.1474, 0.0317, 0.8344], ["O", "8f", 0.1602, 0.4642, 0.3673]], "relaxed_in": "r²SCAN", "starting_structure": "a calculated one from the Materials Project"}, "ground_state": {"method": "r²SCAN", "program": "our DFT code", "energy_above_hull_meV_per_atom": 25, "magnetic_order": "none"}, "notes_on_the_results": {"notes": ["Charges from +1 to −1 were calculated, in a supercell of 60 atoms whose images lie 9.9 Å apart. There, at one mean-value k-point, away from Γ, VASP relaxed eleven defect structures with PBEsol, and then, with r²SCAN, the best at each charge that the defect held. A relaxation stops, often at its first step in the second functional, once it is predicted to gain under 4 meV more in the first or 8 meV in the second, and that gain is counted. One that runs out of steps may have up to 50 meV left. The size correction (after Kumagai and Oba) uses a static permittivity of 22 to 55 by axis. Of three sites it is on the one that is lowest at a charge of +1, by 0.13 and 0.14 eV in PBEsol. Its other charges were started only there, and on another site its levels may differ. Of the six sites that O has, only three were calculated.", "Aligned by the mean electrostatic potential, HSE06's valence-band top lies 0.48 eV below r²SCAN's, and its conduction-band bottom 0.19 eV above r²SCAN's, whose gap is 3.21 eV with the supercell's settings. These values leave out spin–orbit coupling, which narrows the ground state's gap by 0.28 eV. Unless it is said below, a deep level stays put while those edges move, so its depth changes by that edge's shift.", "At the level (+1/0) the electron is localised on a single Bi (one with 4 O neighbours). Its energy is taken from the orbital that it fills, in the distorted cell with that orbital empty, since r²SCAN would spread it out, and moves with the conduction-band bottom from r²SCAN to HSE06. The level (0/−1) isn't settled, since if the localised electron comes out too deep, it comes out too near the conduction band. The crossing (+1/−1) doesn't depend on that, and lies 3.53 eV above the valence-band top.", "At a charge of +1, it has 2 Sc at 2.15 to 2.24 Å, where O had 2 Sc at 2.09 to 2.17 Å and 1 Bi at 2.17 Å (of which 1 Bi is now 2.68 Å away). At a charge of −1, it has 2 Sc at 2.14 to 2.17 Å, where O had 2 Sc at 2.09 to 2.17 Å and 1 Bi at 2.17 Å (of which 1 Bi is now 2.90 Å away). At a charge of 0 the defect has the localised electron. 58% of its orbital is on one Bi. The Bi's 4 bonds to O, of 2.19 to 2.40 Å, change by between −0.06 and +0.99 Å. The Bi moves 0.43 Å relative to those neighbours.", "These energies put the crystal 25 meV per atom above its competing phases of other formulas, which is within the functional's error, so it is taken as level with them, which narrows the chemical potentials' range or fixes them.", "At a charge of 0 the defect can capture a hole from the valence-band top, which frees 3.49 eV. The atoms then move, by 8.9 amu^½ Å in mass-weighted distance, and give 1.72 eV to phonons, so the emission peaks at 1.77 eV. Of that relaxation, 0.30 eV is the correction for the cell's size, mostly for the ions' polarisation beyond it. The motion and its forces are only those within the cell. By the forces that set off that motion, the phonons' mean energy is 29 meV, and so the Huang–Rhys factor is 60. That makes the band 0.52 eV wide at half its height in the cold, and 0.74 eV at 300 K. The two states' parabolas cross 0.45 eV up, which is the classical barrier to capture without light. Any error in HSE06's gap passes into these energies. Stiff modes rule the phonons' mean energy, so the Huang–Rhys factor is a lower bound. The hole is taken from its band's edge, though by this method it first traps itself in this crystal, by 0.54 eV, which would lower the zero-phonon line by as much. In our tests in GaN, this method's emission peaks were 0.15 to 0.9 eV too low.", "By this method an electron also traps itself in the perfect crystal, by perhaps 0.20 eV, so no more than the rest of its depth binds it to the defect.", "These numbers aren't settled, and are only for information. Counted from the valence-band top, the runs put the level (0/−1) at 3.57 eV.", "F₂ and O₂ are taken as no richer than at 1000 K and 1 bar, and all else is at 0 K. With the Fermi level less than 2.22 eV above the valence-band top its energy is below zero, so it would form until it had pushed the Fermi level back.", "The charge 0 is stable by only 0.04 eV, which is within this method's error, so it may not be stable at all. Only the nearest neighbours are listed, so longer bonds may be left out. In such a compound of Bi, HSE06's gap may be too wide as well as too narrow, and the levels' depths err with it. The edges' error also passes into the formation energies of charged states, and of those with a shallow or localised carrier.", "The remaining notes are on the crystal's structure and ground state.", "The crystal's relaxation began in space group Cc with 20 atoms in the primitive cell, and ended within 0.03 Å of the higher symmetry of space group C2/c.", "Without spin–orbit coupling, a wide gap in r²SCAN of an oxide of Bi is typically within about 10% of the measured edge of absorption."]}, "run_times": {"this_property": ["Our DFT code, r²SCAN single point (20 atoms, 32 k-points): 11 s on 4 vCPUs (AMD EPYC).", "Our DFT code, r²SCAN single point (20 atoms, 192 k-points): 18 s on 16 vCPUs (AMD EPYC).", "Our DFT code, HSE06 single point with band energies (20 atoms, 24 k-points, bands at 1 k-point): 76 s on 16 vCPUs (AMD EPYC).", "Our DFT code, r²SCAN single point with band energies (20 atoms, 64 k-points, bands at 4 k-points): 17 s on 4 vCPUs (AMD EPYC).", "Our DFT code, r²SCAN DFPT Γ-point phonons, permittivity and Born charges with their ground state (20 atoms, 32 k-points, further k-points of its own for the field's response): 2.5 min on 4 vCPUs (AMD EPYC 9R45).", "Our DFT code, r²SCAN DFPT Γ-point phonons with their ground state (20 atoms, 147 k-points): 7 s on one H100 GPU.", "pydefect, finite-size charge corrections, 13 runs: 2 to 3 s each on 4 vCPUs, summing to 31 s.", "Its runs, timed or not, include those on the perfect crystal, and any on an element, but not those behind its hull of competing phases."]}}